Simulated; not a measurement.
{"formula": "GaAl7N8", "space_group": "Cm", "property": "a dopant's or impurity's charge states, levels and formation energy", "of": {"defect": "Mn on Al's site", "site": ["Al", "4b", 0.3348, 0.2494, 0.1681]}, "series": ["Guests on Al's site in GaAl7N8 (Cm)", "Mn on Al's site in different crystals"], "results": {"r²SCAN": {"method": {"name": "r²SCAN supercell at one k-point, searched from several starting structures in PBEsol, corrected for its size, and set against HSE06's band edges, with the energies of the states that are stable or nearly so from a larger supercell of 128 atoms", "program": "VASP 6.6.1 for the supercells and the alignment of the band edges, and our DFT code for the host's permittivities, gap in HSE06 and competing phases, with our own scripts for the search, the relaxations and the size correction", "known_error": "As it's run here, against 45 measured levels of 3d metals on a site (19 in Si or Ge), this method was 0.21 eV off on average, or 17% of the gap (101% at worst), and mostly too high, where guessing mid-gap is 24% off. Any that it didn't find in the gap (8) count as at its edge. That missed our pass mark, since it often mistook the change from one guest to another. As it's run here, 30 levels of 3d metals were 0.19 eV from measured ones on average, or 22% of their mean depth, and mostly too high. Any that it didn't find in the gap (1) count as at its edge. The tests of the method as it's run here weren't blind: the calculation, and our rules for which values count, were refined after results on those cases had been seen, though nothing was fitted to them. With earlier builds and no larger supercell, a blind test passed our mark on 28 levels of Ti to Cu, nearly all in tetrahedral semiconductors, whose depths were 0.18 eV from measured ones on average (21% of the mean depth), though both in gaps of over 3.5 eV were 0.8 eV too high. Formation energies were checked only for 8 interstitial 3d metals in Si, and were 0.43 eV (16%) from measured ones on average, and mostly too low.", "formation_energies": "They are VASP's, all lowered by 0.08 eV, which is our DFT code's difference from it on single points at a charge of 0, each with its own elements. That is because VASP's PAW files here are lighter."}, "values": {"host_band_gap_in_HSE06_eV": 5.23, "stable_charges": [2, 1, 0, -1], "transition_levels": [{"charges": "+2/+1", "above_valence_band_eV": 1.12, "below_conduction_band_eV": 4.11}, {"charges": "+1/0", "above_valence_band_eV": 1.71, "below_conduction_band_eV": 3.52}, {"charges": "0/-1", "above_valence_band_eV": 2.65}], "formation_energy_with_fermi_level_at_valence_band_top_eV": {"+2": -1.42, "+1": -0.3, "0": 1.41, "-1": 4.06, "-2": 10.07}, "formation_energy_with_fermi_level_in_mid_gap_eV": 1.41, "growth_for_these_energies": {"favours_the_defect": "most", "chemical_potentials_from_elements_at_0_K_eV": {"Mn": -0.43, "Al": -2.23}, "in_equilibrium_with": ["N₂ gas at 1000 K and 1 bar", "solid Mn₃N₂ from the Materials Project", "solid AlN from the Materials Project"]}, "unpaired_electrons": {"+2": 2, "+1": 3, "0": 4, "-1": 5}, "capture_of_a_carrier": {"charge_before": -1, "captures": "hole", "zero_phonon_line_eV": 2.65, "relaxation_energy_eV": 0.68, "mean_phonon_energy_meV": 73, "huang_rhys_factor": 9.4, "classical_barrier_to_nonradiative_capture_eV": 1.42, "emission_peak_if_radiative_eV": 1.97, "emission_width_at_300_K_eV": 0.56}}, "bader_charges": {"method": "Bader's partition of r²SCAN's density in our DFT code, on VASP's structures and spins, in units of e. They are usually much smaller than formal charges.", "by_the_cell's_charge": {"+2": {"guest": 1.69, "atom_that_it_replaces": 2.5, "nearest_neighbours": [{"element": "N", "count": 4, "mean_charge": -1.86, "in_the_perfect_crystal": -2.4}]}, "+1": {"guest": 1.63, "atom_that_it_replaces": 2.5, "nearest_neighbours": [{"element": "N", "count": 4, "mean_charge": -2.02, "in_the_perfect_crystal": -2.4}]}, "0": {"guest": 1.51, "atom_that_it_replaces": 2.5, "nearest_neighbours": [{"element": "N", "count": 4, "mean_charge": -2.16, "in_the_perfect_crystal": -2.4}]}, "−1": {"guest": 1.28, "atom_that_it_replaces": 2.5, "nearest_neighbours": [{"element": "N", "count": 4, "mean_charge": -2.27, "in_the_perfect_crystal": -2.4}]}}}, "second_code": {"method": "Our DFT code repeated the stable states in r²SCAN as single points on VASP's structures and spins, with its own PAW files and its own energies of the elements. It then searched each for a lower electronic state, with the spin free and the atoms held. The structures, the band edges, any change in a larger supercell and any hydrogen-like estimate are taken from the first calculation, so those aren't checked.", "levels_above_valence_band": {"(+2/+1)": {"VASP_eV": 1.12, "dft_eV": 1.17, "difference_as_percent_of_the_gap": 0.9}, "(+1/0)": {"VASP_eV": 1.71, "dft_eV": 1.74, "difference_as_percent_of_the_gap": 0.7}, "(0/−1)": {"VASP_eV": 2.65, "dft_eV": 2.68, "difference_as_percent_of_the_gap": 0.5}}, "formation_energy_from_the_elements_in_mid_gap": {"VASP_eV": 3.29, "dft_eV": 3.21, "difference_as_percent": -2.5}, "search_by_charge": {"+2": "It found no state more than 0.05 eV lower.", "+1": "It found no state more than 0.05 eV lower.", "0": "It found no state more than 0.05 eV lower.", "−1": "It found no state more than 0.05 eV lower."}}}, "HSE06": {"method": {"name": "HSE06 supercell at one k-point, with the atoms relaxed from where r²SCAN left them after a search in PBEsol, and corrected for its size, with r²SCAN's changes of energy in a larger supercell of 128 atoms", "program": "Our DFT code, after the semilocal runs in VASP 6.6.1, with our own scripts for the search, the relaxations and the size correction", "known_error": "As it's run here, against 45 measured levels of 3d metals on a site (19 in Si or Ge), this method was 0.18 eV off on average, or 16% of the gap (101% at worst), where guessing mid-gap is 24% off. Any that it didn't find in the gap (7) count as at its edge. That missed our pass mark, since it often mistook the change from one guest to another. As it's run here, 30 levels of 3d metals were 0.18 eV from measured ones on average, or 21% of their mean depth. Any that it didn't find in the gap (5) count as at its edge. The tests of the method as it's run here weren't blind: the calculation, and our rules for which values count, were refined after results on those cases had been seen, though nothing was fitted to them."}, "values": {"host_band_gap_eV": 5.23, "stable_charges": [2, 1, 0, -1], "transition_levels": [{"charges": "+2/+1", "above_valence_band_eV": 0.65, "below_conduction_band_eV": 4.58}, {"charges": "+1/0", "above_valence_band_eV": 1.19, "below_conduction_band_eV": 4.03}, {"charges": "0/-1", "above_valence_band_eV": 2.26, "below_conduction_band_eV": 2.97}], "capture_of_a_carrier": {"charge_before": 0, "captures": "electron", "zero_phonon_line_eV": 2.97, "relaxation_energy_eV": 0.84, "mean_phonon_energy_meV": 86, "huang_rhys_factor": 9.8, "classical_barrier_to_nonradiative_capture_eV": 1.35, "emission_peak_if_radiative_eV": 2.13, "emission_width_at_300_K_eV": 0.66}}}, "DD-RSH-CAM": {"method": {"name": "DD-RSH-CAM supercell at one k-point, with the atoms relaxed from where r²SCAN left them after a search in PBEsol, and corrected for its size, with r²SCAN's changes of energy in a larger supercell of 128 atoms", "program": "Our DFT code, after the semilocal runs in VASP 6.6.1, with our own scripts for the search, the relaxations and the size correction", "known_error": "As it's run here, against 42 measured levels of 3d metals on a site (19 in Si or Ge), this method was 0.23 eV off on average, or 19% of the gap (89% at worst), where guessing mid-gap is 24% off. Any that it didn't find in the gap (7) count as at its edge. That missed our pass mark, since it often mistook the change from one guest to another. It gave no value for 3 more. As it's run here, 27 levels of 3d metals were 0.44 eV from measured ones on average, or 51% of their mean depth. We count that as a miss. Any that it didn't find in the gap (7) count as at its edge. It gave no value for 3 more, which may be the harder ones. The tests of the method as it's run here weren't blind: the calculation, and our rules for which values count, were refined after results on those cases had been seen, though nothing was fitted to them."}, "values": {"host_band_gap_eV": 5.99, "stable_charges": [2, 1, 0, -1], "transition_levels": [{"charges": "+2/+1", "above_valence_band_eV": 0.51, "below_conduction_band_eV": 5.48}, {"charges": "+1/0", "above_valence_band_eV": 1.15, "below_conduction_band_eV": 4.83}, {"charges": "0/-1", "above_valence_band_eV": 2.32, "below_conduction_band_eV": 3.66}], "capture_of_a_carrier": {"charge_before": 0, "captures": "electron", "zero_phonon_line_eV": 3.66, "relaxation_energy_eV": 0.88, "mean_phonon_energy_meV": 86, "huang_rhys_factor": 10.2, "classical_barrier_to_nonradiative_capture_eV": 2.19, "emission_peak_if_radiative_eV": 2.78, "emission_width_at_300_K_eV": 0.67}}}}, "formation_energy_from_the_elements_in_mid_gap": {"about": "The guest comes from its element at 0 K, and any atom that it replaces returns to its own, so no compound limits their chemical potentials. The Fermi level is in the middle of HSE06's gap, and each method has its own lowest charge there. The elements have r²SCAN's structures and magnetic orders in each method, but for weak moments and moves worth under 0.05 eV, and any change that r²SCAN found in a larger supercell is added in each. Unless it's noted otherwise, the r²SCAN and rev-vdW-DF2 values are VASP's, shifted by our DFT code's difference from it on single points in r²SCAN. The HSE06 value comes from the same code and supercells as its levels, with no dispersion forces. The rev-vdW-DF2 value comes from single points in VASP on r²SCAN's structures and spins, at each charge within 0.5 eV of the lowest in r²SCAN. HSE06's and rev-vdW-DF2's formation energies haven't been checked against measurements. The charge in mid-gap is 0 in r²SCAN, −1 in HSE06, 0 in rev-vdW-DF2. HSE06's value rests on elemental Mn, and a hybrid is poorly suited to a magnetic metal.", "r²SCAN": {"program": "VASP, shifted towards our DFT code", "charge": 0, "energy_eV": 3.21}, "HSE06": {"program": "our DFT code", "charge": -1, "energy_eV": 2.59, "by_charge_with_fermi_level_at_valence_band_top_eV": {"+2": 1.11, "+1": 1.75, "0": 2.95, "−1": 5.21}}, "rev-vdW-DF2": {"program": "VASP, shifted towards our DFT code", "charge": 0, "energy_eV": 3.59}, "agreement": {"on_the_sign": "they agree", "spread_eV": 1.0, "spread_as_percent_of_the_mean_size": 32}}, "explaining_quantities": {"about": "These are for the first supercell, and the charges that came out stable, except those whose energy is only an estimate. Each functional relaxes from the last one's structure, and stops once it's predicted to gain under 8 meV more (16 in r²SCAN, after its first step), so distances may be a few hundredths of an Å off its own minimum, or still the last one's. One k-point can split bonds that should be equal, by as much as 6% for a soft centre in a narrow gap, and so a splitting of that size doesn't show a real distortion. A guest's move off its site may be false too. Orbitals are Kohn–Sham ones at the supercell's one k-point, which misses the band edges, and count from that functional's own valence-band top with no correction for the cell's charge, so they aren't transition levels. The nearest atoms needn't all be bonded.", "host_band_edges_on_r²SCAN's_structure_with_the_mean_potentials_aligned": {"r²SCAN": {"valence_band_top_eV": 0.0, "conduction_band_bottom_eV": 4.48}, "HSE06": {"valence_band_top_eV": -0.63, "conduction_band_bottom_eV": 4.59}}, "host_static_permittivity_in_r²SCAN_principal_values": [8.0, 8.0, 9.3], "r²SCAN": {"moments_and_shares": "within VASP's atomic spheres", "nearest_atoms_of_the_replaced_atom_Å": {"N": [1.89, 1.89, 1.89, 1.89]}, "by_charge": {"+2": {"nearest_atoms_Å": {"N": [1.81, 1.81, 1.82, 1.82]}, "guest_off_its_site_Å": 0.01, "largest_move_of_a_host_atom_Å": 0.09, "the_cell's_moment_μB": 2, "moment_on_the_guest_μB": 1.97, "highest_filled_orbital": {"eV": -0.28, "percent_on_the_guest": 6}, "lowest_empty_orbital": {"eV": 1.46, "percent_on_the_guest": 62}}, "+1": {"nearest_atoms_Å": {"N": [1.88, 1.88, 1.89, 1.92]}, "guest_off_its_site_Å": 0.04, "largest_move_of_a_host_atom_Å": 0.06, "the_cell's_moment_μB": 3, "moment_on_the_guest_μB": 2.82, "highest_filled_orbital": {"eV": 0.9, "percent_on_the_guest": 55}, "lowest_empty_orbital": {"eV": 1.55, "percent_on_the_guest": 61}}, "0": {"nearest_atoms_Å": {"N": [1.92, 1.95, 2.0, 2.02]}, "guest_off_its_site_Å": 0.02, "largest_move_of_a_host_atom_Å": 0.11, "the_cell's_moment_μB": 4, "moment_on_the_guest_μB": 3.59, "highest_filled_orbital": {"eV": 1.24, "percent_on_the_guest": 57}, "lowest_empty_orbital": {"eV": 1.86, "percent_on_the_guest": 63}}, "-1": {"nearest_atoms_Å": {"N": [2.06, 2.06, 2.07, 2.07]}, "guest_off_its_site_Å": 0.02, "largest_move_of_a_host_atom_Å": 0.18, "the_cell's_moment_μB": 5, "moment_on_the_guest_μB": 4.28, "highest_filled_orbital": {"eV": 1.82, "percent_on_the_guest": 65}, "lowest_empty_orbital": {"eV": 5.25, "percent_on_the_guest": 82}}}}, "HSE06": {"moments_and_shares": "Hirshfeld's and Voronoi's, in our DFT code", "nearest_atoms_of_the_replaced_atom_Å": {"N": [1.89, 1.9, 1.9, 1.9]}, "by_charge": {"+2": {"nearest_atoms_Å": {"N": [1.79, 1.8, 1.8, 1.8]}, "guest_off_its_site_Å": 0.01, "largest_move_of_a_host_atom_Å": 0.11, "the_cell's_moment_μB": 2, "moment_on_the_guest_μB": 2.05, "highest_filled_orbital": {"eV": -0.31, "percent_on_the_guest": 1}, "lowest_empty_orbital": {"eV": 2.37, "percent_on_the_guest": 45}}, "+1": {"nearest_atoms_Å": {"N": [1.87, 1.87, 1.87, 1.92]}, "guest_off_its_site_Å": 0.04, "largest_move_of_a_host_atom_Å": 0.07, "the_cell's_moment_μB": 3, "moment_on_the_guest_μB": 2.9, "highest_filled_orbital": {"eV": 0.43, "percent_on_the_guest": 29}, "lowest_empty_orbital": {"eV": 2.37, "percent_on_the_guest": 46}}, "0": {"nearest_atoms_Å": {"N": [1.91, 1.94, 1.99, 2.02]}, "guest_off_its_site_Å": 0.02, "largest_move_of_a_host_atom_Å": 0.11, "the_cell's_moment_μB": 4, "moment_on_the_guest_μB": 3.62, "highest_filled_orbital": {"eV": 0.78, "percent_on_the_guest": 31}, "lowest_empty_orbital": {"eV": 2.84, "percent_on_the_guest": 51}}, "-1": {"nearest_atoms_Å": {"N": [2.05, 2.06, 2.06, 2.07]}, "guest_off_its_site_Å": 0.01, "largest_move_of_a_host_atom_Å": 0.17, "the_cell's_moment_μB": 5, "moment_on_the_guest_μB": 4.36, "highest_filled_orbital": {"eV": 1.38, "percent_on_the_guest": 41}, "lowest_empty_orbital": {"eV": 6.21, "percent_on_the_guest": 2}}}}, "DD-RSH-CAM": {"moments_and_shares": "Hirshfeld's and Voronoi's, in our DFT code", "nearest_atoms_of_the_replaced_atom_Å": {"N": [1.89, 1.89, 1.9, 1.9]}, "by_charge": {"+2": {"nearest_atoms_Å": {"N": [1.86, 1.87, 1.87, 1.88]}, "guest_off_its_site_Å": 0.02, "largest_move_of_a_host_atom_Å": 0.08, "the_cell's_moment_μB": 2, "moment_on_the_guest_μB": 3.29, "highest_filled_orbital": {"eV": -0.33, "percent_on_the_guest": 0}, "lowest_empty_orbital": {"eV": 2.48, "percent_on_the_guest": 28}}, "+1": {"nearest_atoms_Å": {"N": [1.91, 1.92, 1.92, 1.96]}, "guest_off_its_site_Å": 0.05, "largest_move_of_a_host_atom_Å": 0.1, "the_cell's_moment_μB": 3, "moment_on_the_guest_μB": 3.59, "highest_filled_orbital": {"eV": 0.08, "percent_on_the_guest": 14}, "lowest_empty_orbital": {"eV": 2.75, "percent_on_the_guest": 32}}, "0": {"nearest_atoms_Å": {"N": [1.92, 1.96, 2.01, 2.03]}, "guest_off_its_site_Å": 0.02, "largest_move_of_a_host_atom_Å": 0.12, "the_cell's_moment_μB": 4, "moment_on_the_guest_μB": 3.85, "highest_filled_orbital": {"eV": 0.36, "percent_on_the_guest": 16}, "lowest_empty_orbital": {"eV": 3.64, "percent_on_the_guest": 48}}, "-1": {"nearest_atoms_Å": {"N": [2.07, 2.08, 2.08, 2.09]}, "guest_off_its_site_Å": 0.01, "largest_move_of_a_host_atom_Å": 0.19, "the_cell's_moment_μB": 5, "moment_on_the_guest_μB": 4.51, "highest_filled_orbital": {"eV": 0.92, "percent_on_the_guest": 25}, "lowest_empty_orbital": {"eV": 7.05, "percent_on_the_guest": 2}}}}}, "structure": {"host": {"relaxed_in": "r²SCAN", "relaxed_by": "our DFT code", "cell": {"a": 10.019, "b": 6.231, "c": 7.364, "beta": 132.87}, "sites": [["Ga", "2a", 0, 0, 0], ["Al", "2a", 0.0854, 0, 0.6667], ["Al", "2a", 0.5012, 0, 0.0005], ["Al", "2a", 0.5827, 0, 0.666], ["Al", "4b", 0.2511, 0.2502, 0.5008], ["Al", "4b", 0.3348, 0.2494, 0.1681], ["N", "2a", 0.3109, 0, 0.0007], ["N", "2a", 0.3929, 0, 0.6667], ["N", "2a", 0.8052, 0, 1], ["N", "2a", 0.8928, 0, 0.6602], ["N", "4b", 0.0613, 0.2506, 0.5008], ["N", "4b", 0.1471, 0.2548, 0.1709]], "starting_structure": "an ordered model of a disordered alloy, made by putting other elements into a structure from the Materials Project or the Crystallography Open Database and relaxing it with the learned potential PET-OMat"}, "defect_in_r²SCAN": {"supercell_vectors_Å": [[-5.009, -6.231, -5.396], [5.009, -6.231, 5.396], [-5.01, -6.231, 5.398]], "the_16_nearest_atoms_from_the_guest_by_charge_Å": {"+2": [["N", 0.52, 1.5, -0.87], ["N", -1.81, 0.03, 0.02], ["N", 0.57, 0.0, 1.73], ["N", 0.57, -1.5, -0.87], ["Al", -2.5, 1.61, -0.93], ["Al", -2.51, 0.0, 1.85], ["Al", 2.55, 0.0, 1.79], ["Al", 2.56, -1.55, -0.9], ["Ga", 2.56, 1.56, -0.9], ["N", 3.13, -0.03, 0.02], ["Ga", -2.52, -1.61, -0.94], ["Al", -0.04, -1.61, 2.7], ["Al", -0.03, -3.15, 0.04], ["Al", -0.02, 1.61, 2.7], ["Al", -0.02, -1.54, -2.75], ["Al", -0.04, 1.54, -2.75]], "+1": [["N", -1.87, 0.03, 0.0], ["N", 0.49, 1.54, -0.97], ["N", 0.55, -1.54, -0.95], ["N", 0.55, -0.02, 1.84], ["Al", 2.48, -0.01, 1.79], ["N", 3.07, -0.03, 0.01], ["Ga", 2.48, 1.55, -0.93], ["Al", 2.5, -1.55, -0.93], ["Al", -2.53, 0.0, 1.81], ["Al", -0.04, 1.58, 2.7], ["Al", -2.53, 1.58, -0.94], ["Al", -0.05, -3.13, 0.0], ["Al", -0.05, 3.13, 0.0], ["Al", -0.06, -1.59, 2.7], ["Ga", -2.55, -1.59, -0.95], ["Al", -0.04, -1.55, -2.77]], "0": [["N", -1.92, 0.05, 0.02], ["N", 0.53, 1.61, -0.97], ["N", 0.61, -0.04, 1.9], ["N", 0.64, -1.67, -0.96], ["Ga", 2.49, 1.54, -0.92], ["Al", 2.51, -0.03, 1.81], ["Al", -2.5, -0.01, 1.82], ["N", 3.1, -0.05, 0.02], ["Ga", -2.5, -1.58, -0.92], ["Al", -2.51, 1.57, -0.92], ["Al", 2.51, -1.59, -0.91], ["Al", 0.01, 1.55, 2.71], ["Al", -0.01, 3.13, 0.0], ["Al", -0.01, -1.59, 2.71], ["Al", 0.01, -3.15, 0.0], ["Al", 0.02, -1.59, -2.72]], "-1": [["N", 0.6, 1.7, -0.99], ["N", -2.06, 0.05, 0.01], ["N", 0.67, -1.68, -0.99], ["N", 0.67, 0.01, 1.95], ["Ga", -2.51, -1.54, -0.92], ["Al", -2.51, 0.02, 1.8], ["Al", -2.51, 1.58, -0.91], ["Al", 2.52, 0.01, 1.8], ["Ga", 2.51, 1.58, -0.92], ["Al", 0.02, -3.11, -0.02], ["Al", 2.53, -1.55, -0.92], ["Al", 0.01, -1.54, 2.7], ["Al", 0.03, 1.57, 2.7], ["N", 3.13, -0.02, 0.01], ["Al", 0.04, -1.56, -2.72], ["Al", 0.02, 3.14, -0.01]]}}}, "notes": {"on all the methods": ["Charges from +4 to −4 were calculated, in a supercell of 64 atoms whose images lie 9.6 Å apart. There, at one mean-value k-point, away from Γ, VASP relaxed 226 defect structures with PBEsol, and then, with r²SCAN, the best at each charge that the defect held. A relaxation stops, often at its first step in the second functional, once it is predicted to gain under 4 meV more in the first or 8 meV in the second (16 after its first step), and that gain is counted. One that runs out of steps may have up to 50 meV left. The size correction (after Kumagai and Oba) uses a static permittivity of 8.0 to 9.3 by axis. Of the structures in PBEsol, 16 began from random distortions on the reported site, at charges of +2, +1, 0 and −1. Where PBEsol left other forms near the best there, the lowest few were relaxed in r²SCAN too. Last, six in PBEsol began from the best structure of a nearby charge. That stage found no clearly lower state that is counted. Each of three sites of Al had its own search through the charges. The numbers here are for the site Al5, on which the defect costs least in r²SCAN, to within 0.05 eV, at a charge of 0. Of the five sites that Al has, only three were calculated.", "The levels on the other sites are only for information, and are from r²SCAN's energies in the first supercell, counted from HSE06's valence-band top. On Al4 it costs 0.08 eV more in mid-gap, and has (+2/+1) at 1.14 eV; (+1/0) at 1.90 eV; (0/−1) at 2.60 eV.", "Only the nearest neighbours are listed, so longer bonds may be left out.", "An element's sites are numbered in the order in which the structure lists them.", "Every value leaves out spin–orbit coupling, which in r²SCAN hardly changes the host's gap.", "The host was relaxed with its symmetry kept. On a coarser k-mesh that both codes took, VASP's gap with the supercell's PAW files differs from our DFT code's in HSE06 by −0.008 eV (−0.2%), and in DD-RSH-CAM by −0.045 eV (−0.7%). The conduction-band bottom is set by our DFT code's gap, so depths below it from VASP's cells would change by as much against VASP's own.", "DD-RSH-CAM's share of exact exchange comes from the electronic permittivity in r²SCAN, and wasn't made self-consistent. Fitted to the screening in the random-phase approximation on r²SCAN's bands, its inverse range is 1.44 Å⁻¹.", "The search can still miss a lower structure. In 91 settled defects of a random sample, twelve further random starting structures at each charge that they held lowered the least energy at some Fermi level by over 0.1 eV in 11, in r²SCAN's first supercell. The median of those falls was 0.4 eV (17% of the gap), and the largest 1.9 eV. Counting unstable charges too, 27 of 424 states fell by over 0.1 eV. This record's values include no such further random structures.", "To scale any error here, 0.1 eV is 1.9% of this crystal's gap in HSE06. The tests and other runs of ours that the methods' notes cite mostly used earlier builds of the programs."], "on r²SCAN": ["Aligned by the mean electrostatic potential, HSE06's valence-band top lies 0.63 eV below r²SCAN's, and its conduction-band bottom 0.11 eV above r²SCAN's, whose gap is 4.48 eV with the supercell's settings. Unless it is said below, a deep level stays put while those edges move, so its depth changes by that edge's shift.", "With r²SCAN, VASP also relaxed the states that are stable or nearly so in a larger supercell, of 128 atoms whose images lie 11.8 Å apart, and corrected them likewise. That changed their energies by +0.03 eV at +2, +0.05 eV at +1, 0.00 eV at 0 and +0.02 eV at −1. The results include those changes, while the structures and the relaxation that follows a capture are the first cell's. Any other charge takes the change of the nearest one that was repeated. Counting from the valence-band top, the first cell alone gave (+2/+1) at 1.10 eV; (+1/0) at 1.75 eV; (0/−1) at 2.64 eV.", "At a charge of +2, with two unpaired electrons and 91% of the atoms' spin on one Mn, it has 4 N at 1.82 Å, where Al had 4 N at 1.89 Å. At a charge of +1, with three unpaired electrons and 92% of the atoms' spin on one Mn, it has 4 N at 1.88 to 1.92 Å, where Al had 4 N at 1.89 Å. At a charge of 0, with four unpaired electrons and 94% of the atoms' spin on one Mn, it has 4 N at 1.92 to 2.02 Å, where Al had 4 N at 1.89 Å. At a charge of −1, with five unpaired electrons and 95% of the atoms' spin on one Mn, it has 4 N at 2.06 Å, where Al had 4 N at 1.89 Å.", "These energies put the crystal 2 meV per atom above its competing phases of other formulas, which is within the functional's error, so it is taken as level with them, which narrows the chemical potentials' range or fixes them.", "At a charge of −1 the defect can capture a hole from the valence-band top, which frees 2.65 eV. The atoms then move, by 1.0 amu^½ Å in mass-weighted distance, and give 0.68 eV to phonons, so the emission peaks at 1.97 eV. Of that relaxation, 0.23 eV is the correction for the cell's size, mostly for the ions' polarisation beyond it. The motion and its forces are only those within the cell. By the forces that set off that motion, the phonons' mean energy is 73 meV, and so the Huang–Rhys factor is 9.4. That makes the band 0.53 eV wide at half its height in the cold, and 0.56 eV at 300 K. The two states' parabolas cross 1.4 eV up, which is the classical barrier to capture without light. Any error in HSE06's gap passes into these energies. Stiff modes rule the phonons' mean energy, so the Huang–Rhys factor is a lower bound. This isn't the light of a transition within Mn's own d or f shells, which wasn't calculated. In our tests of an earlier version of this method in GaN, emission peaks were 0.15 to 0.9 eV too low, or 4 to 26% of its gap.", "Where Mn has a partly filled d or f shell, its levels are less sure, since r²SCAN misplaces such a shell.", "These numbers aren't settled, and are only for information. With the Fermi level at the valence-band top, the formation energy came out at −0.81 eV at a charge of +3.", "With the Fermi level at the valence-band top, the formation energy is 0.39 eV at a charge of +4, 16.92 eV at −3 and 23.86 eV at −4. By these runs those charges are never stable, and in a larger cell the defect may not keep them.", "N₂ is taken as no richer than at 1000 K and 1 bar, and all else is at 0 K. With the Fermi level less than 0.71 eV above the valence-band top, or less than 1.17 eV below the conduction-band bottom, its energy is below zero, so it would form until it had pushed the Fermi level back.", "HSE06 often makes so wide a gap too narrow, by a few tenths of an eV or, in the widest, by over 2 eV, so levels may lie further from one edge or both than is given, and one just inside the true gap may be missed. The edges' error also passes into the formation energies of charged states, and of those with a shallow or localised carrier.", "The chemical potentials rest on energies at 0 K in r²SCAN, by our DFT code, of the elements, the host and any competing phases, each relaxed within its symmetry and searched for lower magnetic states in small cells. Those phases were picked from lists of known and predicted crystals by earlier calculations and learned potentials' estimates, so one may have been missed. Unmeasured cells that seem to be only the host with a little of the guest weren't counted."], "on HSE06": ["Our DFT code then relaxed the perfect cell and ten of the defect's structures in HSE06, on the same lattice. The perfect cell's atoms moved by up to 0.01 Å, which gained 0.01 eV, and the defect's structures were given the same moves beforehand. The valence-band top and the gap of 5.23 eV are HSE06's by our DFT code for the crystal's own cell, whose atoms were relaxed likewise, but on a k-mesh and with its symmetry kept. That hardly changed the gap.", "At each structure's end our DFT code searched for a lower electronic state, with the net spin free. The atoms were held in that search, so it can miss a state that is lower only once they have moved. For the states that count it found none more than 0.03 eV lower.", "With r²SCAN, VASP also relaxed the states that are stable or nearly so in a larger supercell, of 128 atoms whose images lie 11.8 Å apart, and corrected them likewise. That changed their energies by +0.03 eV at +2, +0.05 eV at +1, 0.00 eV at 0 and +0.02 eV at −1. HSE06 wasn't run in that cell, and its energies at those charges are given the same changes. Any other charge takes the change of the nearest one that was repeated.", "As the Fermi level rises through the gap, the defect's charge goes from +2 to +1, then 0, then −1. (+2/+1) lies 0.65 eV above the valence-band top and 4.58 eV below the conduction-band bottom. (+1/0) lies 1.19 eV above the valence-band top and 4.03 eV below the conduction-band bottom. (0/−1) lies 2.26 eV above the valence-band top and 2.97 eV below the conduction-band bottom.", "Counting from the valence-band top, the study from r²SCAN's energies, in the same gap, has (+2/+1) at 1.12 eV; (+1/0) at 1.71 eV; (0/−1) at 2.65 eV.", "At a charge of +2, with two unpaired electrons and 89% of the atoms' spin on one Mn, it has 4 N at 1.80 Å, where Al had 4 N at 1.89 Å. At a charge of +1, with three unpaired electrons and 90% of the atoms' spin on one Mn, it has 4 N at 1.87 to 1.92 Å, where Al had 4 N at 1.89 Å. At a charge of 0, with four unpaired electrons and 89% of the atoms' spin on one Mn, it has 4 N at 1.91 to 2.02 Å, where Al had 4 N at 1.89 Å. At a charge of −1, with five unpaired electrons and 87% of the atoms' spin on one Mn, it has 4 N at 2.06 Å, where Al had 4 N at 1.89 Å.", "In HSE06 some of the charge is in a band at a charge of +3, so that state is left out.", "The defect's own relaxation in HSE06 gained 0.12 eV at +4, 0.03 eV at +2, 0.02 eV at +1, 0.01 eV at 0, 0.01 eV at −1, 0.01 eV at −2, 0.04 eV at −3 and 0.02 eV at −4.", "At a charge of 0 the defect can capture an electron from the conduction-band bottom, which frees 2.97 eV. The atoms then move, by 1.1 amu^½ Å in mass-weighted distance, and give 0.84 eV to phonons, so the emission peaks at 2.13 eV. Of that relaxation, 0.26 eV is the correction for the cell's size, mostly for the ions' polarisation beyond it. The motion and its forces are only those within the cell. By the forces that set off that motion, the phonons' mean energy is 86 meV, and so the Huang–Rhys factor is 9.8. That makes the band 0.63 eV wide at half its height in the cold, and 0.66 eV at 300 K. The two states' parabolas cross 1.3 eV up, which is the classical barrier to capture without light. Any error in HSE06's gap passes into these energies. Stiff modes rule the phonons' mean energy, so the Huang–Rhys factor is a lower bound. This isn't the light of a transition within Mn's own d or f shells, which wasn't calculated. This hybrid's light, as it's calculated here, wasn't checked against measurement.", "Where Mn has a partly filled d or f shell, its levels are less sure, since its starting structures and spins come from semilocal functionals, and a hybrid too can misplace such a shell.", "HSE06 often makes so wide a gap too narrow, by a few tenths of an eV or, in the widest, by over 2 eV, so levels may lie further from one edge or both than is given, and one just inside the true gap may be missed."], "on DD-RSH-CAM": ["Our DFT code then relaxed the perfect cell and ten of the defect's structures in DD-RSH-CAM, on the same lattice. The perfect cell's atoms moved by up to 0.01 Å, which gained 0.00 eV, and the defect's structures were given the same moves beforehand. The valence-band top and the gap of 5.99 eV are DD-RSH-CAM's by our DFT code for the crystal's own cell, whose atoms were relaxed likewise, but on a k-mesh and with its symmetry kept. That hardly changed the gap. DD-RSH-CAM's share of exact exchange falls from 100% at short range to 23% at long range, which is the inverse of the crystal's electronic permittivity, and is half way between at 0.3 Å.", "At each structure's end our DFT code searched for a lower electronic state, with the net spin free. The atoms were held in that search, so it can miss a state that is lower only once they have moved. For the states that count it found none more than 0.03 eV lower.", "With r²SCAN, VASP also relaxed the states that are stable or nearly so in a larger supercell, of 128 atoms whose images lie 11.8 Å apart, and corrected them likewise. That changed their energies by +0.03 eV at +2, +0.05 eV at +1, 0.00 eV at 0 and +0.02 eV at −1. DD-RSH-CAM wasn't run in that cell, and its energies at those charges are given the same changes. Any other charge takes the change of the nearest one that was repeated.", "As the Fermi level rises through the gap, the defect's charge goes from +2 to +1, then 0, then −1. (+2/+1) lies 0.51 eV above the valence-band top and 5.48 eV below the conduction-band bottom. (+1/0) lies 1.15 eV above the valence-band top and 4.83 eV below the conduction-band bottom. (0/−1) lies 2.32 eV above the valence-band top and 3.66 eV below the conduction-band bottom.", "Counting from the valence-band top, the study from r²SCAN's energies, in HSE06's gap of 5.2 eV, has (+2/+1) at 1.12 eV; (+1/0) at 1.71 eV; (0/−1) at 2.65 eV.", "At a charge of +2, with two unpaired electrons and 71% of the atoms' spin on one Mn, it has 4 N at 1.87 Å, where Al had 4 N at 1.89 Å. At a charge of +1, with three unpaired electrons and 82% of the atoms' spin on one Mn, it has 4 N at 1.91 to 1.96 Å, where Al had 4 N at 1.89 Å. At a charge of 0, with four unpaired electrons and 91% of the atoms' spin on one Mn, it has 4 N at 1.92 to 2.03 Å, where Al had 4 N at 1.89 Å. At a charge of −1, with five unpaired electrons and 90% of the atoms' spin on one Mn, it has 4 N at 2.08 Å, where Al had 4 N at 1.89 Å.", "The defect's own relaxation in DD-RSH-CAM gained 0.80 eV at +4, 0.47 eV at +3, 0.08 eV at +2, 0.05 eV at +1, 0.02 eV at 0, 0.02 eV at −1, 0.05 eV at −2, 0.51 eV at −3 and 0.23 eV at −4.", "At a charge of 0 the defect can capture an electron from the conduction-band bottom, which frees 3.66 eV. The atoms then move, by 1.1 amu^½ Å in mass-weighted distance, and give 0.88 eV to phonons, so the emission peaks at 2.78 eV. Of that relaxation, 0.26 eV is the correction for the cell's size, mostly for the ions' polarisation beyond it. The motion and its forces are only those within the cell. By the forces that set off that motion, the phonons' mean energy is 86 meV, and so the Huang–Rhys factor is 10. That makes the band 0.65 eV wide at half its height in the cold, and 0.67 eV at 300 K. The two states' parabolas cross 2.2 eV up, which is the classical barrier to capture without light. Any error in DD-RSH-CAM's gap passes into these energies. Stiff modes rule the phonons' mean energy, so the Huang–Rhys factor is a lower bound. This isn't the light of a transition within Mn's own d or f shells, which wasn't calculated. This hybrid's light, as it's calculated here, wasn't checked against measurement.", "Where Mn has a partly filled d or f shell, its levels are less sure, since its starting structures and spins come from semilocal functionals, and a hybrid too can misplace such a shell."]}, "run_times": ["HSE06 single point, with a search for lower states, in our DFT code, 2 runs (64 atoms): 99 to 133 s each on 8 vCPUs (AMD EPYC).", "HSE06 relaxation, with a search for lower states, in our DFT code, 11 runs (64 atoms): 53 to 2,654 s each on 8 vCPUs (AMD EPYC, Intel Xeon).", "HSE06 band edges of the host in our DFT code (16 atoms): 16 s on 16 vCPUs (AMD EPYC).", "HSE06 relaxation of the host's own cell in our DFT code (16 atoms): 155 s on 8 vCPUs (Intel Xeon).", "HSE06 band edges of the host in our DFT code (16 atoms): 84 s on 8 vCPUs (Intel Xeon).", "DD-RSH-CAM single point, with a search for lower states, in our DFT code, 2 runs (64 atoms): 124 to 283 s each on 8 vCPUs (AMD EPYC, Intel Xeon).", "DD-RSH-CAM relaxation, with a search for lower states, in our DFT code, 12 runs (64 atoms): 70 to 4,788 s each on 8 vCPUs (AMD EPYC, Intel Xeon).", "DD-RSH-CAM band edges of the host in our DFT code (16 atoms): 28 s on 16 vCPUs (AMD EPYC).", "DD-RSH-CAM relaxation of the host's own cell in our DFT code (16 atoms): 94 s on 8 vCPUs (AMD EPYC).", "DD-RSH-CAM band edges of the host in our DFT code (16 atoms): 79 s on 8 vCPUs (AMD EPYC).", "HSE06 single point of a reference in our DFT code, 2 runs (1 to 29 atoms): 12 to 1,140 s each on 8 vCPUs (AMD EPYC).", "r²SCAN single point, with a search for lower states, in our DFT code, 5 runs (64 atoms): 20 to 78 s each on 8 vCPUs (AMD EPYC, Intel Xeon).", "r²SCAN single point of a reference in our DFT code, 2 runs (1 to 29 atoms): 3 to 81 s each on 8 vCPUs (AMD EPYC)."]}